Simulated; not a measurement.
{"formula": "Sr2FeScAsO3", "space_group": "P4/nmm", "property": "magnetic ordering temperature, exchange couplings and magnons", "method": {"name": "r²SCAN fit to collinear orders' energies, with a classical Monte Carlo", "program": "The DFT code and UppASD 6.0.2", "known_error": "On insulators in our tests, it came within a quarter of the measured ordering temperature for 8 of 17, and was mostly too high."}, "notes": ["These values belong to the calculated collinear order, which may well not be the real one, and another order would have others.", "The couplings are from the energies of collinear orders, with the relaxed crystal held. 13 runs were made, in cells of up to 32 atoms. The k-meshes have 36 to 72 points. The order's distortion, which is averaged out of the structure, is left out of these runs too. It lowers the calculated order, so the model can understate that order's stability and its ordering temperature.", "The Curie–Weiss temperature is much rougher than an ordering temperature, and can have the wrong sign where couplings compete.", "With the same couplings, quantum spins S would have mean-field and Curie–Weiss temperatures (S + 1)/S times as large as these classical ones.", "For Cr, Mn, Fe and Ni, r²SCAN's couplings are about 1.2 to 2.2 times too strong (judging by Alaei et al., arXiv:2504.15764). Classical spins order too low, which partly hides that in the temperature.", "The remaining notes are on the crystal's structure and ground state.", "In square sheets of Fe in tetrahedra, r²SCAN gives moments that are too large, and often a gap. Real crystals with such sheets are mostly metals, with smaller moments or, as in FeSe and LiFeAs, no magnetic order.", "r²SCAN can choose the wrong magnetic order, or give one to a crystal that really has none."], "caution": "Some of these results are doubtful; see the notes after them.", "values": {"neel_temperature_K": null}, "structure": {"origin_choice": 2, "cell": {"a": 4.063, "c": 15.862}, "sites": [["Sr", "2c", 0.25, 0.25, 0.191], ["Sr", "2c", 0.25, 0.25, 0.4147], ["Fe", "2a", 0.75, 0.25, 0], ["Sc", "2c", 0.25, 0.25, 0.6907], ["As", "2c", 0.25, 0.25, 0.9126], ["O", "2c", 0.25, 0.25, 0.5661], ["O", "4f", 0.75, 0.25, 0.2889]], "relaxed_in": "r²SCAN", "starting_structure": "a calculated one from the Materials Project"}, "ground_state": {"method": "r²SCAN", "program": "dft", "energy_above_hull_meV_per_atom": 0, "magnetic_order": "antiferromagnetic"}, "notes_on_the_results": {"notes": ["Those differ slightly, which adds to the error of any difference between the runs, and can by itself fail a check.", "None of the figures below is given as a value, since r²SCAN gives its sheets of Fe a gap and moments that are probably false, and with those it orders FeTe at ten times its measured temperature.", "They are fitted to E = −Σ J e·e over pairs of unit vectors, so a positive J favours parallel spins. There are 4 couplings, out to 15.9 Å, which take in those of longer bonds. Of the couplings, 1 is too small to tell from none, and taken as none. The fit has no separate term for one bond within that reach, at 6.42 Å, so its coupling is either missing or taken in by others. The fit misses the energies by 3.1 meV per spin, where those energies span 360 meV per spin. The spins are Fe 3.4 μB, by the orders' net moments.", "The chief couplings in meV, each with the first atom's number of such neighbours and how their spins lie: Fe–Fe −33.7 (4 at 2.87 Å, half opposed), −73.4 (4 at 4.06 Å, opposed), +6.3 (4 at 5.75 Å, parallel).", "All of one atom's couplings add up to: Fe +319 meV. In such a sum each counts as positive where it favours this order. In the model, parallel spins lie 361 meV per spin above this order, with the structure held.", "In the model this order is stable against every small turn, so no spiral, canting or other order lies lower.", "In a classical Monte Carlo (UppASD) it orders at 548 K, against 1230 K in mean field. In one direction its order has next to no stiffness, since its layers or chains are hardly coupled or since couplings cancel, and a lone layer or chain of such spins never quite orders. So the Monte Carlo's figure is only an estimate: the temperature at which the order spreads across the finite sample that was simulated, or across one of its layers. Whether and where the real crystal orders would depend on its anisotropy and on quantum fluctuations, which are left out. The Curie–Weiss temperature is −1560 K for these classical spins.", "Magnons, by UppASD's linear spin-wave theory without anisotropy: their band is 226 meV wide, and the lowest branch's long waves travel at up to 78 km/s. Another branch, with little or no gap, reaches 98 km/s, by the same theory in our own scripts. The second is taken as the magnons' speed.", "The remaining notes are on the crystal's structure and ground state.", "In its magnetic order, a distortion strains the crystal by up to 0.5%, which is averaged out in the structure that is given."]}, "run_times": {"this_property": ["r²SCAN single point, 11 runs (32 atoms, spin-polarised): from 12 s (49 k-points) to 31 s (40 k-points) on 16 vCPUs (AMD EPYC), summing to 3.7 min.", "r²SCAN single point (16 atoms, 72 k-points, spin-polarised): 16 s on 4 vCPUs (AMD EPYC).", "r²SCAN single point (16 atoms, 72 k-points, spin-polarised): 4.8 min on 4 vCPUs (AMD EPYC).", "UppASD, classical Heisenberg Monte Carlo temperature scan with the model's ground state and spin waves (4 spins and 24 couplings per cell, supercells of some thousands of spins): 26 s on 16 vCPUs (Intel Xeon).", "Together these used 86 vCPU-minutes."]}}